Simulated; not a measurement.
{"formula": "BiSbBr6", "space_group": "C2", "property": "band gap", "method": {"name": "HSE06, without phonons or spin–orbit coupling, but for the values that name the coupling", "program": "dft", "known_error": "In our tests on 56 compounds of Tl, Pb or Bi, HSE06 without spin–orbit coupling missed the measured gap by 0.5 eV on average, and was usually too wide."}, "notes": ["The change that spin–orbit coupling makes to the gap is from HSE06 made self-consistent with it.", "In our tests on 16 gaps under 4 eV, HSE06 with the coupling was 0.2 eV narrower than measured on average, and it can be 1 eV narrower in an ionic crystal.", "Coordinates of k are in the reciprocal axes of the conventional cell."], "structure": {"cell": {"a": 7.05, "b": 12.215, "c": 6.809, "beta": 110}, "sites": [["Bi", "2a", 0, 0, 0], ["Sb", "2a", 0, 0.3327, 0], ["Br", "4c", 0.2426, 0.3345, 0.746], ["Br", "4c", 0.2424, 0.1692, 0.261], ["Br", "4c", 0.251, 0.9948, 0.7446]], "relaxed_in": "r²SCAN+rVV10", "starting_structure": "a calculated one from the Open Quantum Materials Database"}, "values": {"band_gap_eV": 2.97, "gap_type": "direct", "valence_top_at": "zone-boundary point k = (0, 0, 0.5)", "conduction_bottom_at": "zone-boundary point k = (0, 0, 0.5)", "least_direct_gap_eV": 2.97, "band_gap_with_spin_orbit_eV": 2.37, "least_direct_gap_with_spin_orbit_eV": 2.37}, "ground_state": {"method": "r²SCAN+rVV10", "program": "dft", "energy_above_hull_meV_per_atom": 12, "band_gap_eV": 2.55, "band_gap_with_spin_orbit_eV": 1.97, "magnetic_order": "none"}, "run_times": {"this_property": ["HSE06 single point with band energies, 2 runs (8 atoms): 8 s (20 k-points, bands at 2 k-points) and 25 s (36 k-points, bands at 3 k-points) on 16 vCPUs.", "HSE06+SOC single point with band energies (8 atoms, 20 k-points, bands at 2 k-points): 1.7 min on 16 vCPUs (Intel Xeon).", "Together these used 37 vCPU-minutes."]}}